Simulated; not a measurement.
{"formula": "Hg4ZnTe5", "space_group": "R3m", "property": "optical response and colour of a metal", "method": {"name": "r²SCAN+rVV10", "program": "dft", "known_error": "In our tests on 21 metals, its reflectance near 633 nm missed the measured one by 4 percentage points in the median, but by 19 to 28 in copper, TiN and AuAl₂, and in an earlier test by 38 in VN."}, "notes": ["The spectrum is that of independent particles, without local fields or spin–orbit coupling. The free electrons' damping isn't calculated, but taken as 0.1 eV. The transitions between bands are smeared by 0.1 eV, and their lifetimes, which would smooth peaks and dips, are left out.", "A reflectance is a flat surface's at normal incidence, and the colour is that of its mirror reflection in daylight. They and ε are means over polarisations. The film is free-standing and has that mean ε, and the sunlight is AM1.5G. The sphere is far smaller than the wavelength, and a value for a range is a mean over photon energy."], "caution": "Some of these results are doubtful; see the notes after them.", "values": {"unscreened_plasma_energy_of_free_electrons_eV": null, "polarisation_of_plasmon_and_onset": "none, as they are those of the mean ε", "lowest_plasmon_eV": null, "interband_onset_eV": null, "reflectance_percent": {"450 nm": 33, "550 nm": 38, "633 nm": 39, "650 nm": 39}, "permittivity_at_633_nm": {"ε1": 14, "ε2": 10}, "interband_ε2": {"0.5 eV": 3.3, "0.75 eV": 3.4, "1 eV": 3.1, "1.25 eV": 3.8, "1.5 eV": 4.6, "2 eV": 11, "3 eV": 7.9, "5 eV": 8.3}, "colour_CIELAB": {"L*": 68, "a*": 0, "b*": 7, "C*": 7}, "sunlight_absorbed_by_an_opaque_piece_percent": 65, "daylight_through_a_10_nm_film_percent": 36, "width_of_hyperbolic_range_eV": 0.0, "absorption_of_a_small_sphere_in_water_um2_per_um3": {"400 to 700 nm": 12, "700 to 1350 nm": 2.1}, "mean_interband_ε2_from_800_to_2500_nm": 3.6}, "structure": {"cell": {"a": 4.548, "c": 55.91}, "sites": [["Hg", "3a", 0, 0, 0], ["Hg", "3a", 0, 0, 0.1967], ["Hg", "3a", 0, 0, 0.4015], ["Hg", "3a", 0, 0, 0.5984], ["Zn", "3a", 0, 0, 0.7998], ["Te", "3a", 0, 0, 0.1462], ["Te", "3a", 0, 0, 0.3513], ["Te", "3a", 0, 0, 0.5482], ["Te", "3a", 0, 0, 0.7527], ["Te", "3a", 0, 0, 0.9497]], "relaxed_in": "r²SCAN+rVV10", "starting_structure": "a calculated one from the Materials Project"}, "ground_state": {"method": "r²SCAN+rVV10", "program": "dft", "energy_above_hull_meV_per_atom": 14, "magnetic_order": "none"}, "notes_on_the_results": {"notes": ["In this method it is a semimetal, whose few free carriers depend on how the Fermi level is smeared. Their plasma energy comes out about 0.1 eV (0.2 across c and 0.1 along c), which is too rough to count as a value, and the plasmon gets none either.", "Up to 8 eV, the mean ε₂ of the transitions between bands has local peaks of 12 at 2.2 eV, 12 at 4.4 eV and 9.5 at 6.1 eV. It is already over 1 at 0.3 eV, the lowest energy that is looked at, so no onset is given.", "The absorption of a small sphere of it in water has no strong, clear peak between 0.5 and 5 eV, but rises to 55 μm² per μm³ by 5 eV. The sphere's plasmon needs ε₁ near −3.5 and a small ε₂.", "From 4.92 eV to 5.47 eV, ε₁ is negative for one polarisation and positive for another, and that is the widest of several such stretches. But to count as hyperbolic it has to be larger in size than ε₂ in both, and no such range is 0.05 eV wide. Within that stretch it comes nearest at 5.08 eV, where ε is −0.49 + 8.2i across c and 0.50 + 7.4i along c.", "The remaining notes are on the crystal's structure and ground state.", "The ground state's bands, in r²SCAN+rVV10, touch or overlap only slightly, and that functional can close a real gap."]}, "run_times": {"this_property": ["r²SCAN+rVV10 single point with independent-particle optics (10 atoms, 200 k-points, 89 empty bands): 93 min on 4 vCPUs (AMD EPYC)."]}}